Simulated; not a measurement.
{"formula": "Ti9SnO20", "space_group": "C2/m", "property": "relaxed structure and formation energy", "method": {"name": "r²SCAN", "program": "dft", "known_error": "On oxides and halides in our tests, it missed measured formation enthalpies by 0.07 eV per atom and volumes by 1% on average. Its competing phases and elements may have used any of our builds. Put on one zero, their energies agreed within 0.13 meV per atom in nine of ten, but about one magnetic run in fifty ended in another state."}, "notes": ["A learned potential took the relaxation's first steps, and DFT finished it. No distortion of lower symmetry was looked for, except any that an order of spins or orbitals brings, so the crystal may be unstable against one.", "The values with spin–orbit coupling rest on a further run, with no atom moved. All the others leave it out.", "The hull is built from a list of measured and predicted phases of these elements, in the same method. Most of those were relaxed by a learned potential and then loosely by DFT, which in a few left the potential's cell as it was.", "In our tests the cohesive energies of 22 transition metals missed by 0.4 eV per atom on average, and a compound carries its elements' errors in proportion.", "A label such as Ti1 counts that element's sites, in the structure's order.", "The formation energy is relative to ω-Ti (lower in r²SCAN than its usual form), grey Sn and O₂ molecules.", "Our list of phases has no other structure of this formula, so none was compared.", "The gap in r²SCAN is typically 20 to 30% too narrow, by our tests."], "caution": "Some of these results are doubtful; see the notes after them.", "structure": {"cell": {"a": 13.591, "b": 6.521, "c": 7.188, "beta": 94.26}, "sites": [["Ti", "2a", 0, 0, 0], ["Ti", "4i", 0.2007, 0, 0.189], ["Ti", "4i", 0.2067, 0, 0.6928], ["Ti", "4i", 0.4005, 0, 0.4037], ["Ti", "4i", 0.3999, 0, 0.906], ["Sn", "2c", 0, 0, 0.5], ["O", "4g", 0, 0.3058, 0], ["O", "4i", 0.0625, 0, 0.2503], ["O", "4i", 0.139, 0, 0.9441], ["O", "4i", 0.2603, 0, 0.4545], ["O", "4i", 0.3383, 0, 0.1401], ["O", "4i", 0.4611, 0, 0.6543], ["O", "8j", 0.1054, 0.201, 0.6063], ["O", "8j", 0.1989, 0.3051, 0.1995]], "relaxed_in": "r²SCAN", "before_relaxation": {"source": "a calculated one from the Materials Project", "space_group": "C2/m", "cell": {"a": 13.684, "b": 6.61, "c": 7.259, "beta": 94.48}, "sites": [["Ti", "2a", 0, 0, 0], ["Ti", "4i", 0.2024, 0, 0.1982], ["Ti", "4i", 0.2044, 0, 0.7042], ["Ti", "4i", 0.3998, 0, 0.4021], ["Ti", "4i", 0.401, 0, 0.9024], ["Sn", "2c", 0, 0, 0.5], ["O", "4g", 0, 0.306, 0], ["O", "4i", 0.0627, 0, 0.2498], ["O", "4i", 0.1389, 0, 0.9437], ["O", "4i", 0.26, 0, 0.4531], ["O", "4i", 0.3383, 0, 0.1406], ["O", "4i", 0.4611, 0, 0.6547], ["O", "8j", 0.1059, 0.2012, 0.6063], ["O", "8j", 0.1989, 0.3056, 0.199]]}}, "values": {"formation_energy_eV_per_atom": -3.158, "energy_above_hull_meV_per_atom": 23, "cohesive_energy_eV_per_atom": 6.57, "band_gap_eV": 2.27, "density_g_per_cm3": 4.54, "volume_Å3_per_atom": 10.59, "magnetic_order": "none", "formation_energy_with_spin_orbit_eV_per_atom": -3.157, "band_gap_with_spin_orbit_eV": 2.27, "dimensions_of_bonding": 3, "is_polar": false, "nearest_neighbours_Å": {"Ti–O": 1.89, "Sn–O": 2.04}, "neighbours": {"Ti1, Ti2, Ti3, Ti4 and Ti5": "6 O at 1.89 to 2.09 Å [TiO₆ octahedron, angles 80 to 101°]", "Sn": "6 O (2 at 2.04 and 4 at 2.05 Å) [SnO₆ octahedron, angles 80 to 100°]", "O1, O3, O4, O5, O6 and O8": "3 Ti at 1.89 to 2.09 Å", "O2": "2 Ti at 1.93 and 1.96 Å and 1 Sn at 2.04 Å", "O7": "2 Ti at 1.95 and 1.97 Å and 1 Sn at 2.05 Å"}, "shortest_distances_of_other_pairs_Å": {"Ti–Ti": 2.94, "Ti–Sn": 3.04}, "lowest_mixture_of_other_formulas": [{"formula": "TiO2", "space_group": "I4_1/amd", "share_of_atoms": 0.9, "formation_energy_eV_per_atom": -3.326, "structure_is_from": "the Materials Project"}, {"formula": "SnO2", "space_group": "P4_2/mnm", "share_of_atoms": 0.1, "formation_energy_eV_per_atom": -1.869, "structure_is_from": "the Materials Project"}], "energy_above_that_mixture_meV_per_atom": 23}, "notes_on_the_results": {"notes": ["Through its 6 O, each Ti shares edges with 1 to 2 Ti and 0 to 1 Sn, and corners with 6 to 8 Ti (Ti–O–Ti 127 to 135°) and 0 to 2 Sn. Through its 6 O, Sn shares edges with 2 Ti, and corners with 8 Ti.", "The TiO₂ in the mixture lies 14 meV per atom below its usual form, which is in space group P4_2/mnm (COD 9001681).", "No moments survive from a start with parallel spins.", "Whether the band gap is direct is left open, since the calculated cell is nearly 5 copies of a smaller one, whose bands it folds together."]}, "run_times": {"relaxation_and_ground_state": ["The learned potential PET-MAD, first guess at the structure, which DFT may not use (30 atoms): 22 s on 4 vCPUs (Intel Xeon).", "r²SCAN single point, 3 runs (30 atoms): from 11 s (18 k-points) to 75 s (144 k-points) on 4 vCPUs, summing to 1.9 min.", "r²SCAN relaxation (30 atoms, 36 k-points, 10 steps): 41 s on 4 vCPUs (AMD EPYC 9R45).", "r²SCAN single point with band energies, 2 runs (30 atoms, 36 k-points): 9 s (bands at 37 k-points) and 14 s (bands at 78 k-points) on 16 vCPUs (AMD EPYC).", "r²SCAN+SOC single point with band energies (30 atoms, 18 k-points, bands at 12 k-points): 18 s on 16 vCPUs (AMD EPYC).", "Together these used 23 vCPU-minutes."]}}